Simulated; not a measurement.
{"formula": "Ca2TiMoO6", "space_group": "P2_1/c", "property": "magnetic ordering temperature, exchange couplings and magnons", "method": {"name": "r²SCAN+U (U = 1.4 eV on Ti and 2.7 eV on Mo) fit to collinear orders' energies, with a classical Monte Carlo", "program": "The DFT code and UppASD 6.0.2", "known_error": "On oxides and fluorides with a U it was mostly too low, and came within a quarter of the measured ordering temperature for 7 of 9 in our first test but only 1 of 11 in a second, where it gave 0.1 to 2 times the measured one, and it was far too high for a ferromagnetic iodide."}, "notes": ["These values belong to the calculated collinear order, which may well not be the real one, and another order would have others.", "The couplings are from the energies of collinear orders, with the relaxed crystal held. 18 runs were made, in cells of up to 40 atoms. The k-meshes have 18 to 36 points.", "The model leaves out anisotropy, which can hold a collinear order against a small gain.", "The Curie–Weiss temperature is much rougher than an ordering temperature, and can have the wrong sign where couplings compete.", "A coupling's neighbours are the number of such pairs that an atom of its first site has, on average.", "With the same couplings, quantum spins S would have mean-field and Curie–Weiss temperatures (S + 1)/S times as large as these classical ones.", "With a U the couplings and magnons may still be too strong. Classical spins order too low, which can hide that in the temperature.", "The remaining notes are on the crystal's structure and ground state.", "The gap in r²SCAN+U may be too narrow, but a U on Mo or W can also open a gap in a crystal that is really a metal.", "r²SCAN+U can choose the wrong magnetic order, or give one to a crystal that really has none."], "caution": "Some of these results are doubtful; see the notes after them.", "structure": {"cell": {"a": 5.43, "b": 5.557, "c": 9.441, "beta": 125.55}, "sites": [["Ca", "4e", 0.2624, 0.048, 0.7489], ["Ti", "2a", 0, 0, 0], ["Mo", "2d", 0.5, 0, 0.5], ["O", "4e", 0.1597, 0.0254, 0.2476], ["O", "4e", 0.2448, 0.7167, 0.0489], ["O", "4e", 0.3388, 0.2065, 0.0454]], "relaxed_in": "r²SCAN+U (U = 1.4 eV on Ti and 2.7 eV on Mo)", "starting_structure": "a guess, made by putting other elements into a known structure and scaling its cell"}, "values": {"neel_temperature_K": null, "mean_field_temperature_K": null, "curie_weiss_temperature_K": -18, "model_keeps_the_order": false, "magnon_bandwidth_meV": null, "mean_spins_with_what_they_induce_μB": {"Mo": 2.0}, "chief_couplings": [{"pair": "Mo–Mo", "distance_Å": 5.43, "neighbours": 2, "spins": "opposed", "J_meV": -2.48}, {"pair": "Mo–Mo", "distance_Å": 5.45, "neighbours": 4, "spins": "half opposed", "J_meV": 1.68}, {"pair": "Mo–Mo", "distance_Å": 5.48, "neighbours": 4, "spins": "half opposed", "J_meV": 1.66}, {"pair": "Mo–Mo", "distance_Å": 5.56, "neighbours": 2, "spins": "opposed", "J_meV": -4.55}, {"pair": "Mo–Mo", "distance_Å": 7.68, "neighbours": 2, "spins": "parallel", "J_meV": -0.91}, {"pair": "Mo–Mo", "distance_Å": 7.77, "neighbours": 2, "spins": "parallel", "J_meV": -1.08}]}, "ground_state": {"method": "r²SCAN+U", "program": "dft", "energy_above_hull_meV_per_atom": 4, "magnetic_order": "antiferromagnetic"}, "notes_on_the_results": {"notes": ["They are fitted to E = −Σ J e·e over pairs of unit vectors, so a positive J favours parallel spins. There are 7 couplings, out to 9.4 Å, which take in those of longer bonds. Of the couplings, 1 is too small to tell from none, and taken as none. The fit has no separate term for one bond within that reach, at 7.77 Å, so its coupling is either missing or taken in by others. The fit misses the energies by 0.11 meV per spin, where those energies span 23 meV per spin. One of the orders lies 2.0 meV per spin below the calculated order.", "All of one atom's couplings add up to: Mo +10.1 meV. In such a sum each counts as positive where it favours this order. In the model, parallel spins lie 7.4 meV per spin above this order, with the structure held.", "Cooled in UppASD, the model ends in another collinear order, 1.8 meV per spin below this order. That gain is 26.6% of the cooled state's energy. In that state the Mo–Mo pairs at 5.45 Å that are opposed in this order have a mean cosine of 0.00, and the Mo–Mo pairs at 7.68 Å that are parallel in this order have a mean cosine of −1.00.", "In a classical Monte Carlo (UppASD) the cooled state orders at 30 K, against 53 K in mean field. Since that state isn't the collinear order that was calculated, neither of its temperatures is given as a value. In one direction its order has next to no stiffness, since its layers or chains are hardly coupled or since couplings cancel, and a lone layer or chain of such spins never quite orders. So the Monte Carlo's figure is only an estimate: the temperature at which the order spreads across the finite sample that was simulated, or across one of its layers. Whether and where the real crystal orders would depend on its anisotropy and on quantum fluctuations, which are left out."]}, "run_times": {"this_property": ["r²SCAN+U single point, 17 runs (spin-polarised): from 15 s (20 atoms, 36 k-points) to 53 s (40 atoms, 3×3×3 k-mesh) on 16 vCPUs (AMD EPYC), summing to 8.8 min.", "r²SCAN+U single point (20 atoms, 36 k-points, spin-polarised): 29 s on 4 vCPUs (AMD EPYC).", "UppASD, classical Heisenberg Monte Carlo temperature scan with the model's ground state (4 spins and 32 couplings per cell, supercells of some thousands of spins): 58 s on 16 vCPUs (AMD EPYC).", "Together these used 2.6 vCPU-hours."]}}